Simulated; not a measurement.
{"formula": "Ca2Rh3ZnGe4", "space_group": "P-4m2", "property": "orbital make-up of the electronic states", "method": {"name": "r²SCAN, with Löwdin's projections of the states", "program": "our DFT code", "known_error": "In our tests on 61 crystals, our DFT code and VASP agreed within 0.05 eV on a centre and 1 point on a share nine times in ten, but another choice of orbitals often changes a share by 10 to 60% of itself, and typically moves a centre by 0.1 eV, or by 0.3 for an early metal's d and 0.7 for a metal's p."}, "notes": ["Our DFT code projects the states on free atoms' orbitals, made orthogonal by Löwdin's method, and our own script averages over energy, so counts and shares are approximate.", "A shell's centre is the mean energy of the middle 80% of its filled states, over all its element's atoms, and its marks are the means around their 10% and 90% points. Its count includes its share of the bonds, so a formally empty shell has one too.", "In our tests against measurement (in arXiv:1505.05245 and arXiv:2007.11150), r²SCAN put the d states of Zn and Cd 1.6 to 3.2 eV too high.", "Energies are from the Fermi level, and states are counted down to −12 eV, or −17 for Zn 3d, Ge 4s and Ge 4p. A shell may have gaps between its marks, so its centre is a mean and needn't be a level. Weight in a distant band can pull a mark far out, and the centre too.", "Densities of states are of both spins, and are converged to about 5%, except beside narrow peaks and in dips. Those at the Fermi level are averaged over about 0.1 eV, so beside a steep edge they take in its tail.", "The rest of the states lies in shells that aren't named, such as most elements' outer s, or in no orbital, as between the atoms. Most metals' empty p shells aren't projected on, so their neighbours' counts and shares take in part of that weight.", "The empty d shell of Ca is projected on for the shares, and not for the counts.", "The d shell of Ca is wide enough to take in part of the neighbours' states, so its weight at the Fermi level can be too high."], "values": {"filled_shells": {"Rh 4d": {"electrons_per_atom": 8.5, "centre_eV": -2.73, "lower_mark_eV": -4.8, "upper_mark_eV": -1.0}, "Zn 3d": {"electrons_per_atom": 9.9, "centre_eV": -7.65, "lower_mark_eV": -8.0, "upper_mark_eV": -7.4}, "Ge 4s": {"electrons_per_atom": 1.5, "centre_eV": -9.1, "lower_mark_eV": -10.8, "upper_mark_eV": -4.0}, "Ge 4p": {"electrons_per_atom": 3.1, "centre_eV": -3.36, "lower_mark_eV": -6.2, "upper_mark_eV": -0.6}}, "states_at_the_fermi_level_per_eV_per_atom": 0.57, "mean_states_per_eV_per_atom_in_ranges_from_the_fermi_level": {"−1.5 to 0 eV": 0.55, "−0.3 to 0 eV": 0.57, "0 to 0.3 eV": 0.55, "0 to 1.5 eV": 0.4}, "shares_at_the_fermi_level_percent": {"Rh 4d": 37, "Ge 4p": 36, "Ca 3d": 15, "Ge 4s": 3, "the rest": 8}, "states_at_the_fermi_level_per_eV_per_atom_of_its_element": {"Ca 3d": 0.44, "Rh 4d": 0.7, "Zn 3d": 0.02, "Ge 4s": 0.049, "Ge 4p": 0.51}}, "structure": {"cell": {"a": 4.178, "c": 10.366}, "sites": [["Ca", "2g", 0, 0.5, 0.2536], ["Rh", "1a", 0, 0, 0], ["Rh", "2g", 0, 0.5, 0.6261], ["Zn", "1b", 0.5, 0.5, 0], ["Ge", "1c", 0.5, 0.5, 0.5], ["Ge", "1d", 0, 0, 0.5], ["Ge", "2g", 0, 0.5, 0.8629]], "relaxed_in": "r²SCAN", "starting_structure": "a calculated one from the Alexandria database"}, "ground_state": {"method": "r²SCAN", "program": "our DFT code", "energy_above_hull_meV_per_atom": 114, "magnetic_order": "none"}, "notes_on_the_results": {"notes": ["Within 1.5 eV of the Fermi level the density of states, per eV and atom and averaged over about 0.1 eV, is highest (0.60) at +0.05 eV. Within 1.5 eV of the Fermi level it is lowest (0.28) at +1.25 eV."]}, "run_times": {"this_property": ["Our DFT code, r²SCAN single point with density of states, 2 runs (10 atoms, 324 k-points, 1,792-point k-mesh for the density of states): 23 to 41 s each on 16 vCPUs.", "Of these, the runs added for the analysis of the shells (methods run: r²SCAN) used 6.1 vCPU-minutes.", "Of these, the runs added for the analysis of the Fermi level (methods run: r²SCAN) used 11 vCPU-minutes.", "A calculation may also rest on runs that weren't added for it."]}}